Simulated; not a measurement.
{"formula": "CdZn3Te4", "space_group": "P-43m", "property": "lattice thermal conductivity", "of": {"temperature_K": 300}, "method": {"name": "the phonons' Boltzmann equation with three-phonon, four-phonon and isotope scattering, and wave-like tunnelling between branches, on forces from r²SCAN+rVV10", "program": "The DFT code, phono3py 4.13 and FourPhonon 1.3, with our own scripts for the force constants", "known_error": "In our test of r²SCAN near 300 K on 44 crystals that are bonded in three dimensions, it lay typically 13% above single crystals' measured values and 50% above polycrystals', and one in ten was off by a factor of 2."}, "notes": ["The conductivity is the ordered model's. Scattering by disorder is left out, so the disordered alloy's may be several times lower, above all where it mixes unlike masses.", "The conductivity is a mean over directions, for the perfect lattice as it is at 0 K, whether or not that survives to this temperature.", "The force constants were fitted to the forces in 78 randomly displaced supercells, with Born charges found by perturbation theory with r²SCAN.", "The strongest bonds set the cubic forces' share, which says little of a loosely held atom.", "The carriers' medians are weighted by the heat that each mode carries, and that of the free path needn't be the product of the other two. These medians follow whichever modes still carry the heat, so more scattering can raise them.", "Branches are counted from the lowest at each wavevector.", "The phonons' mesh has 1,331 wavevectors, and a listed mode's share of the heat is that of all its equivalent wavevectors together. The modes nearest Γ also stand for the longer waves that the mesh misses, so their shares, and those of the lowest frequencies, depend on the mesh. The four-phonon rates are sampled at random, so the lifetime and share of a mode that is scattered mostly that way can be far off.", "Tunnelling between branches is in the conductivity, and is left out of the shares of the heat and of the medians. Tunnelling isn't calculated again for any figure in grains, with one isotope or without four-phonon scattering.", "The grains' walls are taken to scatter every phonon.", "Wavevectors q are in the reciprocal axes of the conventional cell.", "The values leave out spin–orbit coupling.", "The remaining notes are on the crystal's structure and ground state.", "The gap in r²SCAN+rVV10 is typically 20 to 30% too narrow, by our tests.", "With spin–orbit coupling a gap in r²SCAN+rVV10 is usually too narrow, so it needn't be nearer the real one than the gap without."], "values": {"conductivity_W_per_m_K": 7.7, "isotopically_pure_conductivity_W_per_m_K": 7.9, "conductivity_in_100_nm_grains_W_per_m_K": 3.6, "lattice_thermal_diffusivity_mm2_per_s": 5.7, "isochoric_heat_capacity_MJ_per_m3_K": 1.35, "heat_carriers": {"median_free_path_nm": 160, "median_speed_km_per_s": 1.8, "median_lifetime_ps": 89, "percent_of_heat_capacity_that_carries_half_the_heat": 1.2}, "frequency_below_which_heat_is_carried_cm-1": {"50%": 31, "90%": 76}, "percent_of_heat_by_frequency_cm-1": {"0 to 10": 3, "10 to 20": 18, "20 to 30": 29, "30 to 40": 20, "40 to 50": 8, "50 to 60": 7, "60 to 70": 4, "70 to 80": 2, "80 to 90": 3, "90 to 100": 3, "over 100": 4}, "percent_of_heat_by_branch": {"1": 28, "2": 22, "3": 23, "4": 2, "5": 3, "6": 3, "7 to 24": 20}, "modes_that_carry_the_most_heat": [{"branch": 3, "at": "q = (1/11, 1/11, 0)", "equivalent_wavevectors": 12, "frequency_cm-1": 26, "speed_km_per_s": 3.6, "lifetime_ps": 170, "percent_of_heat": 7.2}, {"branch": 3, "at": "q = (1/11, 0, 0)", "equivalent_wavevectors": 6, "frequency_cm-1": 17, "speed_km_per_s": 3.4, "lifetime_ps": 250, "percent_of_heat": 5.6}, {"branch": 1, "at": "q = (2/11, 1/11, 0)", "equivalent_wavevectors": 24, "frequency_cm-1": 18, "speed_km_per_s": 2.0, "lifetime_ps": 150, "percent_of_heat": 3.1}, {"branch": 2, "at": "q = (1/11, 0, 0)", "equivalent_wavevectors": 6, "frequency_cm-1": 11, "speed_km_per_s": 2.1, "lifetime_ps": 340, "percent_of_heat": 2.8}, {"branch": 1, "at": "q = (1/11, 0, 0)", "equivalent_wavevectors": 6, "frequency_cm-1": 11, "speed_km_per_s": 2.1, "lifetime_ps": 340, "percent_of_heat": 2.8}, {"branch": 3, "at": "q = (2/11, 1/11, 0)", "equivalent_wavevectors": 24, "frequency_cm-1": 39, "speed_km_per_s": 3.2, "lifetime_ps": 52, "percent_of_heat": 2.7}, {"branch": 1, "at": "q = (1/11, 1/11, 0)", "equivalent_wavevectors": 12, "frequency_cm-1": 10, "speed_km_per_s": 1.5, "lifetime_ps": 380, "percent_of_heat": 2.6}, {"branch": 3, "at": "q = (2/11, 0, 0)", "equivalent_wavevectors": 6, "frequency_cm-1": 33, "speed_km_per_s": 3.3, "lifetime_ps": 170, "percent_of_heat": 2.6}], "heat_capacity_weighted_anharmonic_linewidth_percent_of_frequency": 1.2, "cubic_forces_at_classical_thermal_displacements_percent_of_harmonic": 22, "four_phonon_percent_of_heat_carrying_phonons_scattering": 22, "tunnelling_percent_of_conductivity": 2}, "structure": {"cell": {"a": 6.192}, "sites": [["Cd", "1a", 0, 0, 0], ["Zn", "3c", 0, 0.5, 0.5], ["Te", "4e", 0.2598, 0.2598, 0.2598]], "relaxed_in": "r²SCAN+rVV10", "starting_structure": "an ordered model of a disordered alloy, made by putting other elements into a structure from the Materials Project or the Crystallography Open Database and relaxing it with the learned potential PET-OMat"}, "ground_state": {"method": "r²SCAN+rVV10", "program": "dft", "energy_above_hull_meV_per_atom": 11, "magnetic_order": "none"}, "notes_on_the_results": {"notes": ["The conductivity would be 32% higher without four-phonon scattering, and 1% lower in the relaxation-time approximation.", "Our own correction for the longest sound waves, which phono3py's mesh samples poorly, gives 10% of the conductivity.", "A separate calculation of its harmonic spectrum, by frozen waves, found no imaginary mode at its own wavevectors."]}, "run_times": {"this_property": ["Drawing of randomly displaced supercells: 1 s on 4 vCPUs (Intel Xeon).", "r²SCAN+rVV10 single point, 70 runs: from 6 s (32 atoms, 6 k-points) to 25 s (40 atoms, 18 k-points) on 16 vCPUs, summing to 13 min.", "r²SCAN+rVV10 single point, 12 runs (24 atoms): from 11 s to 31 s (both of those: 2×2×2 k-mesh) on 4 vCPUs, summing to 3.7 min.", "r²SCAN DFPT permittivity and Born charges with their ground state (8 atoms, 54 k-points, 6×6×6 k-mesh for the density and further k-points of its own for the field's response): 38 s on 4 vCPUs (AMD EPYC).", "phono3py and FourPhonon, phonon Boltzmann transport with three-phonon scattering and randomly sampled four-phonon processes, after a fit of force constants to given forces (8 atoms, 1,331 three-phonon q-points): 55 s on 16 vCPUs (AMD EPYC).", "Together these used 4.1 vCPU-hours."]}}